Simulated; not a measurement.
{"formula": "WS2", "space_group": "P6_3/mmc", "property": "point defect", "of": {"defect": "interstitial K"}, "method": {"name": "r²SCAN+rVV10 supercell at one k-point, searched from several starting structures in PBEsol, relaxed in VASP, given its energies by single points in our DFT code, corrected for its size, and set against HSE06's band edges, with VASP's changes of energy in a larger supercell of 114 atoms", "program": "VASP 6.6.1 for the supercells' structures, with our DFT code for their energies, our DFT code for the band edges and the permittivity, and pydefect 0.10.1 for the correction", "known_error": "This sort of defect wasn't checked systematically, but donors' levels deeper than 0.1 eV were 0.4 eV from measured ones on average, and anion vacancies' 0.6 eV; formation energies were 0.5 eV off for Schottky and Frenkel pairs, nearly all in halides, and a like calculation of neutral oxygen vacancies was 0.8 eV off; those tests had no larger supercell. All those tests but the oxygen vacancies' had VASP's energies for the supercells, and not our DFT code's. The cells weren't relaxed again in our DFT code, which would usually change the energies only slightly."}, "notes": ["Charges from +1 to −1 were calculated, in a supercell of 54 atoms whose images lie 9.5 Å apart. There, at one mean-value k-point, away from Γ, VASP relaxed eight defect structures with PBEsol, and then, with r²SCAN+rVV10, the best at each charge that the defect held. A relaxation stops, often at its first step in the second functional, once it is predicted to gain under 4 meV more in the first or 8 meV in the second, and that gain is counted. One that runs out of steps may have up to 50 meV left. The size correction (after Kumagai and Oba) uses a static permittivity of 5.4 to 13.3 by axis.", "Only its likeliest places were calculated, so a lower one may have been missed. Only the nearest neighbours are listed, so longer bonds may be left out.", "The remaining notes are on the crystal's structure and ground state.", "The gap in r²SCAN+rVV10 is typically 20 to 30% too narrow, by our tests."], "caution": "Some of these results are doubtful; see the notes after them.", "structure": {"cell": {"a": 3.17, "c": 12.492}, "sites": [["W", "2c", "1/3", "2/3", 0.25], ["S", "4f", "1/3", "2/3", 0.6249]], "relaxed_in": "r²SCAN+rVV10", "starting_structure": "a measured one from the Crystallography Open Database"}, "values": {"host_band_gap_eV": 1.58, "stable_charges": [1, 0], "transition_levels": [{"charges": "+1/0", "above_valence_band_eV": 1.5, "below_conduction_band_eV": 0.08, "kind": "shallow donor"}], "formation_energy_with_fermi_level_at_valence_band_top_eV": {"+1": 1.72, "0": 3.22}, "formation_energy_with_fermi_level_in_mid_gap_eV": 2.5, "growth_for_these_energies": {"favours_the_defect": "most", "chemical_potentials_from_elements_at_0_K_eV": {"K": -1.25}, "in_equilibrium_with": ["elemental W", "solid K₃WS₄ (structure by analogy)"]}}, "ground_state": {"method": "r²SCAN+rVV10", "program": "our DFT code", "energy_above_hull_meV_per_atom": 0, "magnetic_order": "none"}, "notes_on_the_results": {"notes": ["Aligned by the mean electrostatic potential, HSE06's valence-band top lies 0.23 eV below r²SCAN+rVV10's, and its conduction-band bottom 0.20 eV above r²SCAN+rVV10's, whose gap is 1.15 eV with the supercell's settings. These values leave out spin–orbit coupling, which narrows the ground state's gap by 0.05 eV. Unless it is said below, a deep level stays put while those edges move, so its depth changes by that edge's shift.", "The formation energies and levels are from single points in our DFT code with r²SCAN+rVV10, at the same k-point, on the structures that VASP relaxed: the perfect cell's and the defect's at a charge of +1. The elements' energies are our DFT code's too, as the chemical potentials are. The structures, the spins, the orbitals that decide which states count, the band masses and the changes in the larger supercell are VASP's. So are r²SCAN's own gap and band edges above.", "With r²SCAN+rVV10, VASP also relaxed the states that are stable or nearly so in a larger supercell, of 114 atoms whose images lie 13.8 Å apart, and corrected them likewise. That changed their energies by +0.24 eV at +1. The results include those changes, while the structures and any other state's energy are the first cell's. Counting from the valence-band top, the first cell alone gave (+1/0) shallow, about 0.076 eV from the conduction-band bottom by a hydrogen-like model. A still larger cell might move the formation energy by up to as much again, either way.", "The level (+1/0) is shallow: no deeper state of its electron was found by a search that began in PBEsol, and a hydrogen-like model with a calculated band mass of 0.55 free-electron masses binds it by roughly 0.076 eV.", "At a charge of +1, it has 6 S at 2.67 Å.", "From its element at 0 K, whatever else that would form, it costs 1.25 eV less.", "The supercell's shape and volume were held, and the strain around this K reaches its images, so the formation energies may be too high or too low.", "The functionals r²SCAN+rVV10, HSE06 and DD-RSH-CAM agree that this defect can turn positive (a donor level), and that it is stable at a charge of +1 and 0. A level counts here however deep it is, and needn't dope the crystal. The one level that can be compared is (+1/0): r²SCAN+rVV10, HSE06 and DD-RSH-CAM make it shallow by the same hydrogen-like model, and differ by under 1% of the gap. These results aren't independent: each hybrid starts from r²SCAN+rVV10's structures and spins and tries no other charge, and r²SCAN+rVV10 takes HSE06's band edges. The programs differ too, since r²SCAN+rVV10's energies are our DFT code's and a hybrid's are VASP's, which can account for part of any disagreement."]}, "run_times": {"this_property": ["Our DFT code, r²SCAN single point, 2 runs (6 atoms): 5 s (98 k-points) and 5 s (432 k-points) on 4 vCPUs (AMD EPYC).", "Our DFT code, r²SCAN single point with band energies, 4 runs (6 atoms): from 4 s (98 k-points, bands at 7 k-points) to 5 s (98 k-points, bands at 21 k-points) on 4 vCPUs (AMD EPYC), summing to 18 s.", "Our DFT code, HSE06 single point with band energies (6 atoms, 243 k-points, bands at 4 k-points): 33 s on 16 vCPUs (AMD EPYC).", "Our DFT code, r²SCAN DFPT Γ-point phonons, permittivity and Born charges with their ground state (6 atoms, 243 k-points, further k-points of its own for the field's response): 18 s on 16 vCPUs (AMD EPYC).", "pydefect, finite-size charge corrections, 9 runs: 2 to 4 s each on 4 vCPUs (Intel Xeon), summing to 24 s.", "Our DFT code, r²SCAN+rVV10 single point, 2 runs (1 k-point): 8 s (54 atoms) and 16 s (55 atoms, charged cell) on 4 vCPUs (Intel Xeon).", "Our DFT code, r²SCAN+rVV10 single point with band energies (6 atoms, 243 k-points, bands at 4 k-points): 4 s on 4 vCPUs (Intel Xeon).", "Its runs, timed or not, include those on the perfect crystal, and any on an element, but not those behind its hull of competing phases."]}}